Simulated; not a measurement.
{"formula": "BeP2", "space_group": "P4_12_12", "property": "electric field gradients and quadrupole couplings", "method": {"name": "r²SCAN", "program": "dft", "known_error": "In our tests on 74 crystals, 83 quadrupole couplings of various elements lay typically 10% from the measured ones, and within 25% four times in five, though small ones can be far off."}, "notes": ["The gradients are for atoms at rest. Vzz is the tensor's principal value of largest size. A coupling is the size of eQVzz/h, for the isotope's tabulated quadrupole moment Q (Stone, IAEA, INDC(NDS)-0833, 2021). A site's number counts its element's sites in the structure's order.", "The remaining notes are on the crystal's structure and ground state.", "The gap in r²SCAN is typically 20 to 30% too narrow, by our tests."], "caution": "Some of these results are doubtful; see the notes after them.", "structure": {"cell": {"a": 4.798, "c": 17.114}, "sites": [["Be", "8b", 0.1467, 0.343, 0.303], ["P", "8b", 0.0083, 0.9827, 0.6257], ["P", "8b", 0.1696, 0.6798, 0.0525]], "relaxed_in": "r²SCAN", "starting_structure": "a guess, made by putting other elements into another crystal's structure, and relaxing or resizing it with learned potentials"}, "values": {"sites": {"Be": {"Vzz_1e21_V_per_m2": 0.109, "asymmetry": 0.83, "Vzz_axis": "at 49° to its shortest bond (to P)", "isotope": "9Be", "quadrupole_coupling_size_MHz": 0.14, "highest_NQR_line_MHz": 0.077}, "P1": {"Vzz_1e21_V_per_m2": -10.4, "asymmetry": 0.82}, "P2": {"Vzz_1e21_V_per_m2": -10.3, "asymmetry": 0.73}}}, "ground_state": {"method": "r²SCAN", "program": "dft", "energy_above_hull_meV_per_atom": 22, "magnetic_order": "none"}, "notes_on_the_results": {"notes": ["Where the asymmetry is near 1, Vzz's sign and axis say little.", "The remaining notes are on the crystal's structure and ground state.", "The crystal lies 22 meV per atom above another structure of this formula, one from the Materials Project in space group C2/c."]}, "run_times": {"this_property": ["r²SCAN single point with electric field gradients (24 atoms, 128 k-points): 17 s on 4 vCPUs (AMD EPYC)."]}}